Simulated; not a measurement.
{"pair": "Tc–Pt", "atomic_numbers": [43, 78], "series": ["Short-range repulsion between Tc and another atom", "Short-range repulsion between Pt and another atom"], "about": "The energy of two neutral atoms as they're pushed together, over that of the separate atoms in the same method. It sets how an ion scatters and slows in plasma etching, sputtering and implantation. Each value is that of the lowest electronic state found with the nuclei at rest. A real collision can be too fast to stay in that state, and can eject electrons, and in a solid the neighbours change the last few eV.", "method": "All-electron calculations in PySCF, spin-unrestricted, with scalar relativity (spin-free X2C), Gaussian nuclei, density fitting and no spin–orbit coupling. The basis is Dyall's uncontracted all-electron triple-zeta one, to which we added even-tempered diffuse functions, and d and f functions in its gaps. It has no counterpoise correction. Of the functionals, r²SCAN is the main one, and only ωB97M-V has a term for dispersion.", "search": "At each distance r²SCAN searched the spins and the numbers of filled σ, π, δ and φ orbitals, in the like double-zeta basis, with real orbitals and the symmetry C2v. It moved one electron at a time, tried the neighbouring distances' configurations and orbitals, and tried opposite spins on the two atoms. The other methods ranked up to twelve of its configurations within 2 eV of its lowest, in that basis. Its own lowest few and each of theirs were then run in the triple-zeta basis, where each method gives its lowest. They all start from r²SCAN's orbitals, so they can miss a state that it puts higher or lacks, as where Hartree–Fock would part the two spins further, or slide into another of the same symmetry. No solution's stability was tested, so one may be a saddle point, and too high. For each free atom, up to eight within 2 eV were run in every method. A d-block atom was also run from every high-spin filling of its s and d orbitals, and of their hybrids. Under about 100 eV, Hartree–Fock then made a like search of its own for the pair, and gives the lower of its two results. MP2 and CCSD(T) weren't run on that search's states. Since r²SCAN doesn't keep Tc's d⁵s², every method, with MP2 and CCSD(T), was also run under about 15 eV from the free atoms' Hartree–Fock orbitals, with Tc in that state and any spins opposed, and gives its lowest result.", "correlated_methods": "CCSD(T) is unrestricted MP2 in the triple-zeta basis, plus the difference between CCSD(T) and MP2 in the double-zeta one, without its highest empty orbitals. For the pair it's the lowest over the configurations that are lowest in r²SCAN, ωB97M-V or MP2. A run with an amplitude over 0.6 has broken down, and isn't counted, for the pair or for an atom. CCSD(T) also needs the same Hartree–Fock determinant in both bases. So under 100 eV it isn't given where a jump in the difference between their MP2 correlation energies suggests otherwise, as at about 0.2% of points. MP2 and CCSD(T) correlate the outer 17 of the 121 electrons, and are given only at distances where a gap still lies between those and the rest. In MP2 tests of four heavy pairs that freeze shallow shells, that raised the repulsion by up to 4% at 20 to 110 eV, and by up to 16% at a few eV.", "formulas": "ZBL, Kr–C and Molière aren't calculations of this pair. They're the general screened Coulomb formulas that simulators of sputtering and implantation use, with the last two on Firsov's screening length, as in SDTrimSP's manual (Mutzke et al., report IPP 2019-02).", "numerical_checks": "A sample of 89 pairs was searched again, about twice as widely. Atoms with open d shells are the hardest to search, and there is one such atom in 39 of those pairs, and two in 14. Of the sample's 1845 distances, the second search was over 0.05 eV lower at 5 (at worst by 0.08 eV, for Mg–La at 2.2 Å, or 4% of its energy of 2.11 eV), and the first at 4 (at worst by 0.12 eV, for Br–Zr at 2 Å, or 7.1% of its energy of -1.67 eV). At 24 test geometries of 12 pairs, a much finer grid, exact integrals on the same density, and dropping fewer nearly dependent functions each moved r²SCAN's repulsion by at most 0.004 eV, and at most 0.7%.", "lab_check": "This sort of pair hasn't been checked against measurements, which we have only for pairs of noble gases. Pairs of noble gases missed our check against 26 curves of 14 pairs, which were fitted to the scattering of fast beams between 1954 and 1974, and mostly come from one review (Leonas, Sov. Phys. Usp. 15, 266 (1973)). At the middles of those curves, from 0.4 to 78 eV, r²SCAN's closest approach is off by a mean 5.4% (the mark was 5%, the signed mean is +3.7% and the worst 13%), CCSD(T)'s by 5.4% and the ZBL formula's by 9.7%. In its changes between pairs, of a mean 0.61 Å, r²SCAN is off by 21% (the mark was a third), with the right sign in 219 of the 222 over 0.1 Å.", "doubts": ["All the methods lack spin–orbit coupling, which is strong in Pt. In rough tests of six pairs with W, Pt, Pb or Bi (smeared r²SCAN without spin, in the double-zeta basis), it raised the repulsion by 8 to 48% at 2 to 5 eV, and moved it by up to 5% near 35 eV, and by at most 0.6% over 200 eV. So the last few eV are probably too low, and the free atom's spin needn't be the real one's.", "Some of these results are doubtful; see the notes after them."], "free_atoms_in_r²SCAN": {"Tc": {"spin": 5, "highest_filled_level_eV": -3.62}, "Pt": {"spin": 2, "highest_filled_level_eV": -5.54}}, "energies_eV": [{"distance_Å": 0.4, "r²SCAN": 7634.7, "LDA": 7613.2, "PBE0": 7629.7, "ωB97M-V": 7634.2, "Hartree–Fock": 7647.2, "MP2": 7642.9, "CCSD(T)": 7643.4, "ZBL": 8287.9, "Kr–C": 7290.4, "Molière": 8780.9}, {"distance_Å": 0.45, "r²SCAN": 5306.7, "LDA": 5289.9, "PBE0": 5302.6, "ωB97M-V": 5306.1, "Hartree–Fock": 5314.5, "ZBL": 5848.6, "Kr–C": 5083.9, "Molière": 6364.3}, {"distance_Å": 0.5, "r²SCAN": 3764.8, "LDA": 3751.3, "PBE0": 3761.9, "ωB97M-V": 3764.7, "Hartree–Fock": 3771.4, "ZBL": 4222.0, "Kr–C": 3625.5, "Molière": 4682.9}, {"distance_Å": 0.6, "r²SCAN": 2044.5, "LDA": 2034.7, "PBE0": 2042.8, "ωB97M-V": 2044.8, "Hartree–Fock": 2050.1, "ZBL": 2319.2, "Kr–C": 1944.1, "Molière": 2618.4}, {"distance_Å": 0.7, "r²SCAN": 1179.7, "LDA": 1171.8, "PBE0": 1178.4, "ωB97M-V": 1179.9, "Hartree–Fock": 1185.0, "ZBL": 1343.1, "Kr–C": 1099.4, "Molière": 1508.9}, {"distance_Å": 0.8, "r²SCAN": 690.8, "LDA": 684.7, "PBE0": 689.9, "ωB97M-V": 691.1, "Hartree–Fock": 695.6, "ZBL": 809.1, "Kr–C": 645.6, "Molière": 888.2}, {"distance_Å": 0.9, "r²SCAN": 409.2, "LDA": 404.5, "PBE0": 408.6, "ωB97M-V": 409.6, "Hartree–Fock": 413.2, "ZBL": 503.0, "Kr–C": 389.6, "Molière": 531.2}, {"distance_Å": 1.0, "r²SCAN": 246.3, "LDA": 242.5, "PBE0": 245.9, "ωB97M-V": 246.7, "Hartree–Fock": 250.3, "ZBL": 321.1, "Kr–C": 239.8, "Molière": 321.7}, {"distance_Å": 1.1, "r²SCAN": 149.9, "LDA": 146.5, "PBE0": 149.7, "ωB97M-V": 150.3, "Hartree–Fock": 154.2, "MP2": 151.1, "CCSD(T)": 151.7, "ZBL": 209.8, "Kr–C": 149.8, "Molière": 196.8}, {"distance_Å": 1.2, "r²SCAN": 91.2, "LDA": 87.92, "PBE0": 90.92, "ωB97M-V": 91.41, "Hartree–Fock": 95.93, "MP2": 91.64, "CCSD(T)": 92.57, "ZBL": 140.0, "Kr–C": 94.65, "Molière": 121.4}, {"distance_Å": 1.3, "r²SCAN": 54.86, "LDA": 51.69, "PBE0": 54.67, "ωB97M-V": 55.09, "Hartree–Fock": 60.03, "MP2": 54.88, "CCSD(T)": 56.0, "ZBL": 95.22, "Kr–C": 60.33, "Molière": 75.39}, {"distance_Å": 1.4, "r²SCAN": 32.43, "LDA": 29.34, "PBE0": 32.35, "ωB97M-V": 32.73, "Hartree–Fock": 38.03, "MP2": 32.06, "CCSD(T)": 33.4, "ZBL": 65.88, "Kr–C": 38.73, "Molière": 47.1}, {"distance_Å": 1.5, "r²SCAN": 18.62, "LDA": 15.61, "PBE0": 18.66, "ωB97M-V": 19.02, "Hartree–Fock": 24.65, "MP2": 17.9, "CCSD(T)": 19.46, "ZBL": 46.29, "Kr–C": 25.01, "Molière": 29.58}, {"distance_Å": 1.6, "r²SCAN": 10.18, "LDA": 7.244, "PBE0": 10.33, "ωB97M-V": 10.7, "Hartree–Fock": 16.57, "MP2": 9.185, "CCSD(T)": 10.9, "ZBL": 32.99, "Kr–C": 16.23, "Molière": 18.66}, {"distance_Å": 1.8, "r²SCAN": 0.621, "LDA": -1.154, "PBE0": 1.395, "ωB97M-V": 2.23, "Hartree–Fock": 6.508, "MP2": 0.932, "CCSD(T)": 2.007, "ZBL": 17.36, "Kr–C": 6.918, "Molière": 7.511}, {"distance_Å": 2.0, "r²SCAN": -3.144, "LDA": -4.706, "PBE0": -2.426, "ωB97M-V": -1.658, "Hartree–Fock": 2.08, "MP2": -2.543, "CCSD(T)": -2.025, "ZBL": 9.497, "Kr–C": 2.987, "Molière": 3.061}, {"distance_Å": 2.2, "r²SCAN": -4.195, "LDA": -5.607, "PBE0": -3.572, "ωB97M-V": -2.863, "Hartree–Fock": 0.211, "MP2": -3.274, "CCSD(T)": -3.304, "ZBL": 5.348, "Kr–C": 1.303, "Molière": 1.26}], "closest_approach": {"about": "The turning point of a head-on collision with that energy in the centre-of-mass frame, by interpolating each method's energies.", "values": [{"energy_eV": 1, "distance_Å": {"r²SCAN": 1.787, "LDA": 1.729, "PBE0": 1.814, "ωB97M-V": 1.846, "Hartree–Fock": 2.08, "MP2": 1.797, "CCSD(T)": 1.836, "ZBL": 2.824, "Kr–C": 2.264, "Molière": 2.252}, "formulas'_errors_in_%_of_r²SCAN's_distance": {"ZBL": 58.1, "Kr–C": 26.7, "Molière": 26.0}, "of_the_methods_but_Hartree–Fock": {"spread_in_%_of_r²SCAN's_distance": 6.6, "against_ZBL": "all stop the atoms closer together"}}, {"energy_eV": 3, "distance_Å": {"r²SCAN": 1.73, "LDA": 1.679, "PBE0": 1.749, "ωB97M-V": 1.773, "Hartree–Fock": 1.946, "MP2": 1.73, "CCSD(T)": 1.768, "ZBL": 2.409, "Kr–C": 1.999, "Molière": 2.004}, "formulas'_errors_in_%_of_r²SCAN's_distance": {"ZBL": 39.2, "Kr–C": 15.5, "Molière": 15.8}, "of_the_methods_but_Hartree–Fock": {"spread_in_%_of_r²SCAN's_distance": 5.4, "against_ZBL": "all stop the atoms closer together"}}, {"energy_eV": 10, "distance_Å": {"r²SCAN": 1.603, "LDA": 1.561, "PBE0": 1.605, "ωB97M-V": 1.611, "Hartree–Fock": 1.712, "MP2": 1.588, "CCSD(T)": 1.614, "ZBL": 1.982, "Kr–C": 1.713, "Molière": 1.737}, "formulas'_errors_in_%_of_r²SCAN's_distance": {"ZBL": 23.7, "Kr–C": 6.9, "Molière": 8.4}, "of_the_methods_but_Hartree–Fock": {"spread_in_%_of_r²SCAN's_distance": 3.3, "against_ZBL": "all stop the atoms closer together"}}, {"energy_eV": 30, "distance_Å": {"r²SCAN": 1.414, "LDA": 1.396, "PBE0": 1.414, "ωB97M-V": 1.416, "Hartree–Fock": 1.454, "MP2": 1.412, "CCSD(T)": 1.42, "ZBL": 1.629, "Kr–C": 1.458, "Molière": 1.497}, "formulas'_errors_in_%_of_r²SCAN's_distance": {"ZBL": 15.1, "Kr–C": 3.1, "Molière": 5.8}, "of_the_methods_but_Hartree–Fock": {"spread_in_%_of_r²SCAN's_distance": 1.7, "against_ZBL": "all stop the atoms closer together"}}, {"energy_eV": 100, "distance_Å": {"r²SCAN": 1.182, "LDA": 1.175, "PBE0": 1.181, "ωB97M-V": 1.182, "Hartree–Fock": 1.191, "MP2": 1.183, "CCSD(T)": 1.185, "ZBL": 1.287, "Kr–C": 1.188, "Molière": 1.241}, "formulas'_errors_in_%_of_r²SCAN's_distance": {"ZBL": 8.9, "Kr–C": 0.5, "Molière": 5.0}, "of_the_methods_but_Hartree–Fock": {"spread_in_%_of_r²SCAN's_distance": 0.8, "against_ZBL": "all stop the atoms closer together"}}, {"energy_eV": 300, "distance_Å": {"r²SCAN": 0.961, "LDA": 0.958, "PBE0": 0.961, "ωB97M-V": 0.961, "Hartree–Fock": 0.963, "ZBL": 1.016, "Kr–C": 0.953, "Molière": 1.014}, "formulas'_errors_in_%_of_r²SCAN's_distance": {"ZBL": 5.7, "Kr–C": -0.8, "Molière": 5.5}, "of_the_methods_but_Hartree–Fock": {"spread_in_%_of_r²SCAN's_distance": 0.3, "against_ZBL": "all stop the atoms closer together"}}, {"energy_eV": 1000, "distance_Å": {"r²SCAN": 0.731, "LDA": 0.729, "PBE0": 0.73, "ωB97M-V": 0.731, "Hartree–Fock": 0.732, "ZBL": 0.757, "Kr–C": 0.717, "Molière": 0.777}, "formulas'_errors_in_%_of_r²SCAN's_distance": {"ZBL": 3.7, "Kr–C": -1.8, "Molière": 6.4}, "of_the_methods_but_Hartree–Fock": {"spread_in_%_of_r²SCAN's_distance": 0.2, "against_ZBL": "all stop the atoms closer together"}}, {"energy_eV": 3000, "distance_Å": {"r²SCAN": 0.536, "LDA": 0.535, "PBE0": 0.535, "ωB97M-V": 0.536, "Hartree–Fock": 0.536, "ZBL": 0.556, "Kr–C": 0.529, "Molière": 0.576}, "formulas'_errors_in_%_of_r²SCAN's_distance": {"ZBL": 3.8, "Kr–C": -1.2, "Molière": 7.6}, "of_the_methods_but_Hartree–Fock": {"spread_in_%_of_r²SCAN's_distance": 0.1, "against_ZBL": "all stop the atoms closer together"}}]}, "momentum_transfer_cross_section": {"about": "The classical scattering integral of 1 − cos θ over the impact area, at that energy in the centre-of-mass frame, by our own quadrature. A calculated curve counts only where it's positive, so the pair's attraction is left out. The nuclear stopping is the energy that the moving atom loses to one at rest, integrated over the impact area, and so is that area times half its loss in a head-on collision. It's for the elements' mean masses, and leaves out electronic stopping.", "values": [{"energy_eV": 100, "area_Å²": {"r²SCAN": 4.94, "LDA": 4.88, "PBE0": 4.93, "ωB97M-V": 4.93, "Hartree–Fock": 5.03, "MP2": 4.94, "CCSD(T)": 4.96, "ZBL": 5.98, "Kr–C": 5.01, "Molière": 5.4}, "formulas'_errors_in_%_of_r²SCAN's_area": {"ZBL": 20.9, "Kr–C": 1.4, "Molière": 9.2}, "nuclear_stopping": {"Tc on Pt": {"energy_in_the_laboratory_eV": 150, "eV_Å²": {"r²SCAN": 330.0, "ZBL": 399.0}}, "Pt on Tc": {"energy_in_the_laboratory_eV": 299, "eV_Å²": {"r²SCAN": 658.0, "ZBL": 796.0}}}}, {"energy_eV": 300, "area_Å²": {"r²SCAN": 3.35, "LDA": 3.34, "PBE0": 3.35, "ωB97M-V": 3.35, "Hartree–Fock": 3.36, "ZBL": 3.79, "Kr–C": 3.31, "Molière": 3.69}, "formulas'_errors_in_%_of_r²SCAN's_area": {"ZBL": 12.9, "Kr–C": -1.3, "Molière": 10.1}, "nuclear_stopping": {"Tc on Pt": {"energy_in_the_laboratory_eV": 451, "eV_Å²": {"r²SCAN": 672.0, "ZBL": 759.0}}, "Pt on Tc": {"energy_in_the_laboratory_eV": 898, "eV_Å²": {"r²SCAN": 1340.0, "ZBL": 1510.0}}}}, {"energy_eV": 1000, "area_Å²": {"r²SCAN": 2.01, "LDA": 2.0, "PBE0": 2.0, "ωB97M-V": 2.01, "Hartree–Fock": 2.01, "ZBL": 2.17, "Kr–C": 1.94, "Molière": 2.25}, "formulas'_errors_in_%_of_r²SCAN's_area": {"ZBL": 8.0, "Kr–C": -3.3, "Molière": 12.2}, "nuclear_stopping": {"Tc on Pt": {"energy_in_the_laboratory_eV": 1502, "eV_Å²": {"r²SCAN": 1340.0, "ZBL": 1450.0}}, "Pt on Tc": {"energy_in_the_laboratory_eV": 2993, "eV_Å²": {"r²SCAN": 2670.0, "ZBL": 2890.0}}}}, {"energy_eV": 3000, "area_Å²": {"r²SCAN": 1.13, "LDA": 1.13, "PBE0": 1.13, "ωB97M-V": 1.13, "Hartree–Fock": 1.13, "ZBL": 1.21, "Kr–C": 1.09, "Molière": 1.3}, "formulas'_errors_in_%_of_r²SCAN's_area": {"ZBL": 7.0, "Kr–C": -3.2, "Molière": 14.8}, "nuclear_stopping": {"Tc on Pt": {"energy_in_the_laboratory_eV": 4506, "eV_Å²": {"r²SCAN": 2270.0, "ZBL": 2430.0}}, "Pt on Tc": {"energy_in_the_laboratory_eV": 8978, "eV_Å²": {"r²SCAN": 4520.0, "ZBL": 4830.0}}}}]}, "electronic_states": {"about": "In r²SCAN. The screening is the energy as a share of the bare nuclei's repulsion. The spin is the excess of electrons with one spin over those with the other, or 2S. Where S² is well over S(S + 1), the determinant mixes several spin states, and its spin needn't be the true ground state's. Other methods' spins are given where their lowest configuration's differs. A dipole is positive if the second atom's end is. The next configuration's energy is over the lowest's, and is given only where one that was run lies within 1 eV. It has to differ in its numbers of σ, π, δ or φ electrons, or of doubly filled orbitals.", "values": [{"distance_Å": 0.4, "screening": 0.0632, "electrons": "42 σ, 50 π, 24 δ, 5 φ", "spin": 3, "S²": 3.78, "highest_filled_level_eV": -4.02, "dipole_D": -5.59, "next_configuration_eV": 0.28, "starts_tried": 21}, {"distance_Å": 0.45, "screening": 0.0494, "electrons": "43 σ, 50 π, 24 δ, 4 φ", "spin": 3, "S²": 3.75, "highest_filled_level_eV": -3.49, "dipole_D": -0.02, "next_configuration_eV": 0.32, "starts_tried": 21}, {"distance_Å": 0.5, "screening": 0.039, "electrons": "43 σ, 50 π, 24 δ, 4 φ", "spin": 3, "S²": 3.75, "highest_filled_level_eV": -3.32, "dipole_D": -2.52, "next_configuration_eV": 0.72, "starts_tried": 24}, {"distance_Å": 0.6, "screening": 0.0254, "electrons": "43 σ, 51 π, 23 δ, 4 φ", "spin": 3, "S²": 3.77, "highest_filled_level_eV": -3.46, "dipole_D": -4.04, "spin_in_other_methods": {"Hartree–Fock": 5}, "next_configuration_eV": 0.09, "starts_tried": 25}, {"distance_Å": 0.7, "screening": 0.0171, "electrons": "45 σ, 50 π, 22 δ, 4 φ", "spin": 5, "S²": 8.76, "highest_filled_level_eV": -4.79, "dipole_D": -2.1, "next_configuration_eV": 0.1, "starts_tried": 23}, {"distance_Å": 0.8, "screening": 0.0114, "electrons": "45 σ, 50 π, 22 δ, 4 φ", "spin": 5, "S²": 8.76, "highest_filled_level_eV": -4.69, "dipole_D": -1.58, "next_configuration_eV": 0.39, "starts_tried": 18}, {"distance_Å": 0.9, "screening": 0.00762, "electrons": "45 σ, 50 π, 22 δ, 4 φ", "spin": 5, "S²": 8.76, "highest_filled_level_eV": -4.74, "dipole_D": -1.34, "next_configuration_eV": 0.18, "starts_tried": 21}, {"distance_Å": 1.0, "screening": 0.0051, "electrons": "44 σ, 50 π, 23 δ, 4 φ", "spin": 3, "S²": 3.78, "highest_filled_level_eV": -3.96, "dipole_D": -3.59, "spin_in_other_methods": {"Hartree–Fock": 5}, "next_configuration_eV": 0.24, "starts_tried": 28}, {"distance_Å": 1.1, "screening": 0.00341, "electrons": "44 σ, 50 π, 23 δ, 4 φ", "spin": 3, "S²": 3.77, "highest_filled_level_eV": -4.12, "dipole_D": -3.73, "spin_in_other_methods": {"LDA": 1, "MP2": 1, "CCSD(T)": 1}, "next_configuration_eV": 0.02, "starts_tried": 20}, {"distance_Å": 1.2, "screening": 0.00227, "electrons": "45 σ, 48 π, 24 δ, 4 φ", "spin": 1, "S²": 0.75, "highest_filled_level_eV": -3.37, "dipole_D": 0.77, "spin_in_other_methods": {"Hartree–Fock": 3}, "next_configuration_eV": 0.09, "starts_tried": 34}, {"distance_Å": 1.3, "screening": 0.00148, "electrons": "45 σ, 48 π, 24 δ, 4 φ", "spin": 1, "S²": 0.75, "highest_filled_level_eV": -3.56, "dipole_D": 0.92, "next_configuration_eV": 0.4, "starts_tried": 31}, {"distance_Å": 1.4, "screening": 0.00094, "electrons": "45 σ, 48 π, 24 δ, 4 φ", "spin": 1, "S²": 0.75, "highest_filled_level_eV": -3.63, "dipole_D": 1.03, "next_configuration_eV": 0.62, "starts_tried": 29}, {"distance_Å": 1.5, "screening": 0.000578, "electrons": "45 σ, 48 π, 24 δ, 4 φ", "spin": 1, "S²": 0.75, "highest_filled_level_eV": -3.71, "dipole_D": 1.06, "next_configuration_eV": 0.55, "starts_tried": 30}, {"distance_Å": 1.6, "screening": 0.000337, "electrons": "45 σ, 48 π, 24 δ, 4 φ", "spin": 1, "S²": 0.75, "highest_filled_level_eV": -3.74, "dipole_D": 1.0, "next_configuration_eV": 0.03, "starts_tried": 36}, {"distance_Å": 1.8, "screening": 2.31e-05, "electrons": "45 σ, 50 π, 22 δ, 4 φ", "spin": 5, "S²": 8.78, "highest_filled_level_eV": -4.54, "dipole_D": -0.95, "next_configuration_eV": 0.54, "starts_tried": 29}, {"distance_Å": 2.0, "screening": -0.00013, "electrons": "45 σ, 50 π, 22 δ, 4 φ", "spin": 5, "S²": 8.79, "highest_filled_level_eV": -4.82, "dipole_D": -1.79, "next_configuration_eV": 0.79, "starts_tried": 32}, {"distance_Å": 2.2, "screening": -0.000191, "electrons": "45 σ, 50 π, 22 δ, 4 φ", "spin": 5, "S²": 8.8, "highest_filled_level_eV": -4.94, "dipole_D": -2.65, "next_configuration_eV": 0.89, "starts_tried": 32}]}, "convergence_with_the_basis": [{"distance_Å": 0.5, "r²SCAN_eV": {"double_zeta": 3790.8, "triple_zeta": 3764.8, "quadruple_zeta": 3757.0}, "triple_over_quadruple_in_%": 0.2}, {"distance_Å": 1.0, "r²SCAN_eV": {"double_zeta": 248.9, "triple_zeta": 246.3, "quadruple_zeta": 243.8}, "triple_over_quadruple_in_%": 1.0}, {"distance_Å": 1.4, "r²SCAN_eV": {"double_zeta": 33.57, "triple_zeta": 32.43, "quadruple_zeta": 32.13}, "triple_over_quadruple_in_%": 0.9}, {"distance_Å": 1.6, "r²SCAN_eV": {"double_zeta": 10.69, "triple_zeta": 10.18, "quadruple_zeta": 10.08}, "triple_over_quadruple_in_%": 1.0}], "against_VASP": {"about": "How close VASP's PAW files can come. These are other runs than those above: r²SCAN without spin and with Fermi smearing of 0.3 eV, for the pair and its atoms, so that both codes treat spin and occupations alike. The values are free energies. VASP had its PBE-made files, a cubic box of 11 Å and the stated cutoff. Its error is against PySCF with all electrons, and includes those of its frozen cores, its overlapping spheres, its cutoff and its box, and that of PySCF's basis. The box's reached 3.5% in tests with Cs, at 3 eV. VASP's error is given as a percentage only where the all-electron repulsion is over 3 eV. A null is a run that didn't converge or finish, as VASP's may not where its spheres overlap far.", "values": [{"distance_Å": 1.1, "all_electrons_eV": 147.1, "VASP_eV": {"Tc and Pt at 400 eV": 26.98, "Tc_pv and Pt_pv at 400 eV": 147.3, "Tc_sv_GW and Pt_sv_GW at 900 eV": 166.5}, "error_in_%": {"Tc and Pt at 400 eV": -81.7, "Tc_pv and Pt_pv at 400 eV": 0.2, "Tc_sv_GW and Pt_sv_GW at 900 eV": 13.2}}, {"distance_Å": 1.2, "all_electrons_eV": 88.34, "VASP_eV": {"Tc and Pt at 400 eV": 15.59, "Tc_pv and Pt_pv at 400 eV": 89.26, "Tc_sv_GW and Pt_sv_GW at 900 eV": 99.75}, "error_in_%": {"Tc and Pt at 400 eV": -82.4, "Tc_pv and Pt_pv at 400 eV": 1.1, "Tc_sv_GW and Pt_sv_GW at 900 eV": 12.9}}, {"distance_Å": 1.3, "all_electrons_eV": 52.17, "VASP_eV": {"Tc and Pt at 400 eV": 9.28, "Tc_pv and Pt_pv at 400 eV": 52.9, "Tc_sv_GW and Pt_sv_GW at 900 eV": 58.07}, "error_in_%": {"Tc and Pt at 400 eV": -82.2, "Tc_pv and Pt_pv at 400 eV": 1.4, "Tc_sv_GW and Pt_sv_GW at 900 eV": 11.3}}, {"distance_Å": 1.4, "all_electrons_eV": 29.81, "VASP_eV": {"Tc and Pt at 400 eV": 5.559, "Tc_pv and Pt_pv at 400 eV": 30.33, "Tc_sv_GW and Pt_sv_GW at 900 eV": 32.46}, "error_in_%": {"Tc and Pt at 400 eV": -81.3, "Tc_pv and Pt_pv at 400 eV": 1.8, "Tc_sv_GW and Pt_sv_GW at 900 eV": 8.9}}, {"distance_Å": 1.5, "all_electrons_eV": 15.98, "VASP_eV": {"Tc and Pt at 400 eV": 2.986, "Tc_pv and Pt_pv at 400 eV": 16.35, "Tc_sv_GW and Pt_sv_GW at 900 eV": 17.03}, "error_in_%": {"Tc and Pt at 400 eV": -81.3, "Tc_pv and Pt_pv at 400 eV": 2.3, "Tc_sv_GW and Pt_sv_GW at 900 eV": 6.5}}, {"distance_Å": 1.6, "all_electrons_eV": 7.424, "VASP_eV": {"Tc and Pt at 400 eV": 0.806, "Tc_pv and Pt_pv at 400 eV": 7.69, "Tc_sv_GW and Pt_sv_GW at 900 eV": 7.828}, "error_in_%": {"Tc and Pt at 400 eV": -89.1, "Tc_pv and Pt_pv at 400 eV": 3.6, "Tc_sv_GW and Pt_sv_GW at 900 eV": 5.4}}, {"distance_Å": 1.8, "all_electrons_eV": -1.175, "VASP_eV": {"Tc and Pt at 400 eV": -2.767, "Tc_pv and Pt_pv at 400 eV": -1.046, "Tc_sv_GW and Pt_sv_GW at 900 eV": -1.077}}, {"distance_Å": 2.0, "all_electrons_eV": -4.26, "VASP_eV": {"Tc and Pt at 400 eV": -4.613, "Tc_pv and Pt_pv at 400 eV": -4.227, "Tc_sv_GW and Pt_sv_GW at 900 eV": -4.217}}, {"distance_Å": 2.2, "all_electrons_eV": -4.95, "VASP_eV": {"Tc and Pt at 400 eV": -4.997, "Tc_pv and Pt_pv at 400 eV": -4.945, "Tc_sv_GW and Pt_sv_GW at 900 eV": -4.92}}, {"distance_Å": 2.4, "all_electrons_eV": -4.625, "VASP_eV": {"Tc and Pt at 400 eV": -4.61, "Tc_pv and Pt_pv at 400 eV": -4.617, "Tc_sv_GW and Pt_sv_GW at 900 eV": -4.596}}]}, "notes_on_the_results": {"doubts": ["r²SCAN's lowest free Tc atom has a hybrid of s and dz², where Hartree–Fock's and CCSD(T)'s is d⁵s². So their curves end in unlike atoms, and r²SCAN's last few eV are less sure, as are the formulas' errors against them.", "At 1.1, 2, 2.2 Å a coupled-cluster amplitude is over 0.25, so one determinant describes the pair poorly, and MP2 and CCSD(T) are less sure there.", "At 1.6 Å MP2 is over 1.5 eV and over 10% from CCSD(T), so its second order isn't enough there."]}, "run_times": ["a free atom's levels in PySCF, in r²SCAN and then Hartree–Fock, to choose its frozen core, 2 runs (1 atoms): 6 to 10 s each on 16 vCPUs (AMD EPYC).", "all-electron runs of a free atom in PySCF: a search of its configurations in r²SCAN, and then LDA, PBE0, ωB97M-V, Hartree–Fock, MP2 and CCSD(T), 2 runs (1 atoms): 174 to 421 s each on 16 vCPUs (AMD EPYC, Intel Xeon).", "all-electron runs of the pair at each distance in PySCF: a search of its configurations in r²SCAN, and then LDA, PBE0, ωB97M-V, Hartree–Fock, MP2 and CCSD(T) (2 atoms): 9,955 s on 32 vCPUs (AMD EPYC).", "a search of the pair's configurations, in all-electron Hartree–Fock in PySCF (2 atoms): 4,380 s on 32 vCPUs (AMD EPYC).", "all-electron runs of a free atom in PySCF, from each high-spin filling of its s and d orbitals: r²SCAN, LDA, PBE0, ωB97M-V, Hartree–Fock, MP2 and CCSD(T), 2 runs (1 atoms): 360 to 414 s each on 16 vCPUs (AMD EPYC, Intel Xeon).", "all-electron runs of the pair in PySCF, in each method, from its free atoms' Hartree–Fock orbitals (2 atoms): 3,355 s on 16 vCPUs (Intel Xeon).", "all-electron r²SCAN single points without spin in PySCF, of the pair and its atoms (2 atoms): 484 s on 16 vCPUs (Intel Xeon)."]}